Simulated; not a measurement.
{"material": "Pnma NiSi(001) on Pnma Pt₃Ge₂(100)", "family": "joints between two conductors", "design": {"substrate": "Pt3Ge2", "film": "NiSi", "fit": 1}, "method": "One abrupt interface between two stoichiometric slabs in vacuum, at 0 K, with the film strained to the substrate. Indices are on the axes of each space group's standard setting. Each crystal was relaxed beforehand in r²SCAN+rVV10 in VASP. The learned potential PET-MAD ranked its faces and endings, and with D3 chose the arrangement, and but for magnetic metals and some other magnets set the film's thinning and inner displacements and each slab's far face, which DFT holds as they are. r²SCAN+rVV10 in our DFT code (PAW, 480 eV, dipole correction) relaxed up to 6 Å on each side of the interface, and the same atoms of each slab alone, for up to three pairs of endings. The values are those of the pair with the highest work of separation less the cost of its two cuts, which is the potential's less what the bare slabs gain in DFT.", "check_against_measurements": {"summary": "The works were compared with published values for 30 pairs. The 6 pairs of solid elements, whose values rest on estimated surface energies, were 0.27 J/m² off (root mean square), but the 24 of a metal on a carbide, nitride or boride, mostly measured as liquid drops and then raised by 28% (the median by which the solid metals' calculated surface energies exceed their liquids' measured surface tensions), were 1.3 J/m² too high on average, and their differences hardly beat predicting none (1.15 against 1.26 J/m²). The work functions of 41 faces, nearly all of elements, were 0.31 eV off, and 0.11 eV too low on average. Works between other compounds, and the distance, are unchecked. About a fifth of the library was added after this comparison: most of its magnets, ordered alloys and semimetals, every crystal of over 24 atoms, and those with Pr, Nd or a noble gas.", "properties": {"work of separation": {"bar": "missed, with an error in a change of 1.18 J/m², against a bar of 0.45 and 1.44 for predicting no change", "least_change_taken_as_resolved": "1.45 J/m²"}, "contact potential": {"bar": "missed, with an error in a change of 0.41 eV, against a bar of 0.30 and 0.82 for predicting no change", "least_change_taken_as_resolved": "0.45 eV"}}}, "warnings": ["Only those faces of Pt₃Ge₂ that have small cells were tried, so it may have one of lower energy.", "Nothing tests how far the two crystals would react in time, or whether this interface could be grown. Other faces, endings or oxygen contents can give very different values."], "substrate": {"formula": "Pt3Ge2", "space_group": "Pnma", "lattice_lengths_A": [12.284, 7.568, 6.879], "face": "(100)", "cells_in_the_ending": 1, "outer_planes_before_relaxing": "Pt₄, Ge₄ at 1.1 Å, Pt₄ at 2.2 Å", "on_the_relaxed_bare_face": "each element's outermost atom lies at a depth of 0.0 Å for Pt and 0.7 Å for Ge", "bare_work_function_eV": 5.04}, "film": {"formula": "NiSi", "space_group": "Pnma", "lattice_lengths_A": [5.109, 3.329, 5.567], "face": "(001)", "cells_in_the_ending": 1, "outer_planes_before_relaxing": "Si, Ni at 0.6 Å, Ni at 1.3 Å, Si at 1.9 Å", "on_the_relaxed_bare_face": "each element's outermost atom lies at a depth of 0.0 Å for Si and 0.6 Å for Ni", "note": "The lattice lengths are the unstrained crystal's, and the bare levels the strained film's.", "bare_work_function_eV": 4.59}, "fit": "6 cells of NiSi(001) on 2 of Pt₃Ge₂(100), with [010] along [001], in 104.1 Å² and 200 atoms; the film is strained by +3.3% and −1.2% in the plane and −2.0% along its normal", "values": {"work_of_separation_J_per_m2": 3.11, "shortest_distance_across_A": 2.37, "contact_potential_eV": -0.44}, "standard_errors": {}, "definitions": {"work_of_separation_J_per_m2": "The energy to part the interface into two relaxed slabs, with the film still strained.", "shortest_distance_across_A": "The shortest distance between an atom of the substrate and one of the film.", "contact_potential_eV": "The film's work function less the substrate's, on the bare faces that join."}, "search": ["the learned potential PET-MAD, with D3's dispersion, relaxed 32 placings of 2 pairs of endings, and has a work of separation of 3.31 J/m² for this one", "Pt₃Ge₂ ends, before relaxing and in one cell of its face, in Pt₄, Ge₄ at 1.1 Å, Pt₄ at 2.2 Å", "NiSi ends, before relaxing and in one cell of its face, in Si, Ni at 0.6 Å, Ni at 1.3 Å, Si at 1.9 Å"], "other_endings": ["in the same DFT with Pt₃Ge₂ ending in Pt₂, Ge₄ at 0.4 Å, Pt₂ at 0.8 Å, Pt₄ at 2.4 Å, which ranks 0.31 J/m² behind: contact potential −0.48 eV and work of separation 2.80 J/m², with a bare work function of 5.07 eV for Pt₃Ge₂ and Si–Pt nearest across (its joined cell's furthest atom, of Si, moved 0.65 Å)"], "bonding": "shortest distance across 2.37 Å (Si–Pt, the film's atom first); contacts within 1.17 times their covalent radii and 0.7 Å of both atoms' shortest: Si–Pt 13.4 per nm² at 2.37–2.76 Å, Ni–Pt 13.4 per nm² at 2.53–2.99 Å", "structure": {"cell_A": [[6.879, 0.0, 0.0], [0.0, 15.137, 0.0], [0.0, 0.0, 38.4]], "symbols": "Pt Pt Ge Ge Ge Ge Pt Pt Pt Pt Pt Pt Ge Ge Ge Ge Pt Pt Pt Pt Pt Pt Ge Ge Ge Ge Pt Pt Pt Pt Pt Pt Ge Ge Ge Ge Pt Pt Pt Pt Pt Pt Ge Ge Ge Ge Pt Pt Pt Pt Pt Pt Ge Ge Ge Ge Pt Pt Pt Pt Pt Pt Ge Ge Ge Ge Pt Pt Pt Pt Pt Pt Ge Ge Ge Ge Pt Pt Pt Pt Si Ni Ni Si Si Ni Ni Si Si Ni Ni Si Si Ni Ni Si Si Ni Ni Si Si Ni Ni Si Si Ni Ni Si Si Ni Ni Si Si Ni Ni Si Si Ni Ni Si Si Ni Ni Si Si Ni Ni Si Si Ni Ni Si Si Ni Ni Si Si Ni Ni Si Si Ni Ni Si Si Ni Ni Si Si Ni Ni Si Si Ni Ni Si Si Ni Ni Si Si Ni Ni Si Si Ni Ni Si Si Ni Ni Si Si Ni Ni Si Si Ni Ni Si Si Ni Ni Si Si Ni Ni Si Si Ni Ni Si Si Ni Ni Si Si Ni Ni Si", "substrate_atoms": 80, "positions_from_the_learned_potential_A": [[5.72, 1.89, 7.03], [2.88, 1.89, 7.03], [0.86, 3.5, 7.32], [0.86, 0.27, 7.31], [4.29, 4.02, 7.42], [4.3, 7.33, 7.43], [6.3, 5.67, 7.67], [2.31, 5.67, 7.7], [6.03, 0.4, 9.31], [6.02, 3.38, 9.31], [2.56, 0.42, 9.32], [2.56, 3.36, 9.33], [6.03, 5.67, 10.25], [2.57, 5.68, 10.28], [4.31, 1.89, 10.48], [0.83, 1.89, 10.53], [4.31, 7.11, 11.52], [4.31, 4.24, 11.52], [0.84, 7.12, 11.54], [0.85, 4.23, 11.53], [4.46, 1.87, 13.01], [0.67, 1.86, 13.04], [2.57, 3.6, 13.41], [2.58, 0.13, 13.46], [6.03, 3.96, 13.46], [6.02, 7.4, 13.47], [4.08, 5.7, 13.83], [1.04, 5.71, 13.91], [4.3, 0.45, 15.41], [4.31, 3.33, 15.32], [0.86, 0.45, 15.46], [0.86, 3.35, 15.34], [4.3, 5.71, 16.26], [0.88, 5.79, 16.43], [6.02, 1.93, 16.63], [2.59, 1.93, 16.64], [5.89, 6.97, 17.76], [6.02, 4.23, 17.44], [2.72, 6.96, 17.77], [2.59, 4.22, 17.45], [5.72, 9.46, 7.03], [2.88, 9.46, 7.03], [0.86, 11.07, 7.32], [0.86, 7.84, 7.31], [4.29, 11.59, 7.42], [4.3, 14.9, 7.43], [6.3, 13.24, 7.67], [2.31, 13.24, 7.7], [6.03, 7.97, 9.31], [6.02, 10.94, 9.31], [2.56, 7.99, 9.32], [2.56, 10.93, 9.33], [6.03, 13.24, 10.25], [2.57, 13.24, 10.28], [4.31, 9.46, 10.48], [0.83, 9.46, 10.53], [4.31, 14.68, 11.52], [4.31, 11.8, 11.52], [0.84, 14.69, 11.54], [0.85, 11.8, 11.53], [4.47, 9.49, 13.04], [0.67, 9.48, 13.07], [2.58, 11.17, 13.54], [2.57, 7.78, 13.43], [6.01, 11.5, 13.58], [6.01, 14.94, 13.51], [4.13, 13.2, 13.96], [1.03, 13.22, 13.95], [4.31, 8.04, 15.39], [4.29, 10.85, 15.57], [0.85, 8.05, 15.47], [0.85, 10.88, 15.5], [4.29, 13.15, 16.53], [0.88, 13.23, 16.5], [6.01, 9.3, 16.8], [2.58, 9.28, 16.81], [5.94, 14.81, 17.63], [6.15, 11.61, 17.83], [2.66, 14.82, 17.63], [2.44, 11.59, 17.83], [0.86, 12.6, 31.37], [6.02, 11.16, 31.11], [6.02, 8.59, 30.47], [0.86, 10.1, 30.07], [6.02, 11.92, 28.95], [0.86, 13.47, 28.5], [0.86, 10.92, 27.82], [6.02, 9.35, 27.3], [0.86, 12.61, 26.31], [6.02, 11.03, 25.78], [6.02, 8.5, 25.11], [0.86, 10.08, 24.58], [6.02, 11.86, 23.6], [0.86, 13.44, 23.12], [0.86, 10.92, 22.43], [6.0, 9.35, 21.84], [0.86, 12.61, 20.94], [6.01, 11.12, 20.49], [5.89, 8.78, 19.59], [0.86, 10.28, 19.29], [0.86, 7.56, 31.37], [6.02, 6.11, 31.11], [6.02, 3.55, 30.47], [0.86, 5.06, 30.07], [6.02, 6.88, 28.95], [0.86, 8.43, 28.5], [0.86, 5.88, 27.82], [6.02, 4.31, 27.3], [0.86, 7.56, 26.31], [6.02, 5.98, 25.78], [6.02, 3.46, 25.11], [0.86, 5.04, 24.58], [6.03, 6.85, 23.57], [0.86, 8.42, 22.99], [0.86, 5.95, 22.34], [6.03, 4.38, 21.88], [0.86, 7.7, 20.65], [6.18, 6.01, 20.22], [5.83, 3.46, 19.84], [0.86, 4.51, 19.17], [0.86, 2.51, 31.37], [6.02, 1.06, 31.11], [6.02, 13.64, 30.47], [0.86, 0.01, 30.07], [6.02, 1.83, 28.95], [0.86, 3.38, 28.5], [0.86, 0.83, 27.82], [6.02, 14.4, 27.3], [0.86, 2.51, 26.31], [6.02, 0.94, 25.78], [6.02, 13.55, 25.11], [0.86, 15.13, 24.58], [6.03, 1.79, 23.59], [0.86, 3.38, 23.04], [0.86, 0.86, 22.4], [6.04, 14.4, 21.94], [0.86, 2.52, 20.79], [6.09, 0.89, 20.36], [6.02, 13.51, 19.82], [0.86, 14.92, 19.21], [4.3, 12.6, 31.37], [2.58, 11.16, 31.11], [2.58, 8.59, 30.47], [4.3, 10.1, 30.07], [2.58, 11.92, 28.95], [4.3, 13.47, 28.5], [4.3, 10.92, 27.82], [2.58, 9.35, 27.3], [4.3, 12.61, 26.31], [2.58, 11.03, 25.78], [2.58, 8.5, 25.11], [4.3, 10.08, 24.58], [2.58, 11.86, 23.6], [4.3, 13.44, 23.12], [4.3, 10.92, 22.44], [2.6, 9.35, 21.84], [4.3, 12.63, 20.96], [2.59, 11.12, 20.49], [2.72, 8.78, 19.59], [4.3, 10.58, 19.11], [4.3, 7.56, 31.37], [2.58, 6.11, 31.11], [2.58, 3.55, 30.47], [4.3, 5.06, 30.07], [2.58, 6.88, 28.95], [4.3, 8.43, 28.5], [4.3, 5.88, 27.82], [2.58, 4.31, 27.3], [4.3, 7.56, 26.31], [2.58, 5.98, 25.78], [2.58, 3.46, 25.11], [4.3, 5.04, 24.58], [2.57, 6.85, 23.57], [4.3, 8.39, 23.03], [4.3, 5.92, 22.34], [2.58, 4.38, 21.88], [4.3, 7.52, 20.7], [2.42, 6.01, 20.23], [2.77, 3.47, 19.85], [4.3, 5.17, 19.06], [4.3, 2.51, 31.37], [2.58, 1.06, 31.11], [2.58, 13.64, 30.47], [4.3, 0.01, 30.07], [2.58, 1.83, 28.95], [4.3, 3.38, 28.5], [4.3, 0.83, 27.82], [2.58, 14.4, 27.3], [4.3, 2.51, 26.31], [2.58, 0.94, 25.78], [2.58, 13.55, 25.11], [4.3, 15.13, 24.58], [2.58, 1.79, 23.59], [4.3, 3.36, 23.08], [4.3, 0.79, 22.44], [2.56, 14.4, 21.93], [4.3, 2.35, 20.92], [2.52, 0.89, 20.36], [2.57, 13.5, 19.81], [4.3, 14.99, 19.39]], "relaxed_positions_A": [[5.72, 1.89, 7.03], [2.88, 1.89, 7.03], [0.86, 3.5, 7.32], [0.86, 0.27, 7.31], [4.29, 4.02, 7.42], [4.3, 7.33, 7.43], [6.3, 5.67, 7.67], [2.31, 5.67, 7.7], [6.03, 0.4, 9.31], [6.02, 3.38, 9.31], [2.56, 0.42, 9.32], [2.56, 3.36, 9.33], [6.03, 5.67, 10.25], [2.57, 5.68, 10.28], [4.31, 1.89, 10.48], [0.83, 1.89, 10.53], [4.31, 7.11, 11.52], [4.31, 4.24, 11.52], [0.84, 7.12, 11.54], [0.85, 4.23, 11.53], [4.47, 1.85, 13.01], [0.68, 1.85, 13.03], [2.57, 3.61, 13.41], [2.58, 0.11, 13.48], [6.02, 3.97, 13.46], [6.02, 7.39, 13.47], [4.05, 5.7, 13.8], [1.06, 5.72, 13.88], [4.3, 0.44, 15.42], [4.33, 3.35, 15.31], [0.85, 0.43, 15.47], [0.84, 3.37, 15.32], [4.29, 5.71, 16.24], [0.88, 5.78, 16.4], [6.02, 1.94, 16.62], [2.58, 1.94, 16.61], [5.89, 6.99, 17.73], [6.02, 4.24, 17.44], [2.73, 6.97, 17.76], [2.58, 4.21, 17.43], [5.72, 9.46, 7.03], [2.88, 9.46, 7.03], [0.86, 11.07, 7.32], [0.86, 7.84, 7.31], [4.29, 11.59, 7.42], [4.3, 14.9, 7.43], [6.3, 13.24, 7.67], [2.31, 13.24, 7.7], [6.03, 7.97, 9.31], [6.02, 10.94, 9.31], [2.56, 7.99, 9.32], [2.56, 10.93, 9.33], [6.03, 13.24, 10.25], [2.57, 13.24, 10.28], [4.31, 9.46, 10.48], [0.83, 9.46, 10.53], [4.31, 14.68, 11.52], [4.31, 11.8, 11.52], [0.84, 14.69, 11.54], [0.85, 11.8, 11.53], [4.52, 9.5, 13.03], [0.65, 9.49, 13.07], [2.59, 11.16, 13.52], [2.57, 7.79, 13.43], [6.01, 11.52, 13.64], [6.02, 14.93, 13.57], [4.1, 13.2, 13.93], [1.06, 13.21, 13.93], [4.33, 8.02, 15.36], [4.28, 10.85, 15.56], [0.83, 8.04, 15.45], [0.86, 10.87, 15.52], [4.27, 13.14, 16.55], [0.89, 13.22, 16.52], [6.0, 9.33, 16.79], [2.59, 9.27, 16.78], [5.94, 14.81, 17.62], [6.12, 11.62, 17.84], [2.65, 14.84, 17.63], [2.47, 11.57, 17.84], [0.86, 12.61, 31.42], [6.02, 11.16, 31.15], [6.02, 8.6, 30.51], [0.86, 10.11, 30.12], [6.02, 11.93, 28.99], [0.86, 13.48, 28.54], [0.86, 10.93, 27.86], [6.02, 9.36, 27.34], [0.86, 12.61, 26.36], [6.02, 11.03, 25.82], [6.02, 8.51, 25.15], [0.86, 10.09, 24.62], [6.02, 11.87, 23.63], [0.86, 13.45, 23.15], [0.86, 10.93, 22.44], [6.0, 9.34, 21.84], [0.86, 12.62, 20.93], [6.02, 11.1, 20.48], [5.93, 8.73, 19.62], [0.85, 10.29, 19.25], [0.86, 7.56, 31.42], [6.02, 6.12, 31.15], [6.02, 3.55, 30.51], [0.86, 5.06, 30.12], [6.02, 6.88, 28.99], [0.86, 8.43, 28.54], [0.86, 5.88, 27.86], [6.02, 4.31, 27.34], [0.86, 7.56, 26.36], [6.02, 5.99, 25.82], [6.02, 3.46, 25.15], [0.86, 5.04, 24.62], [6.02, 6.86, 23.6], [0.86, 8.43, 23.04], [0.86, 5.94, 22.37], [6.01, 4.37, 21.86], [0.86, 7.67, 20.67], [6.18, 6.0, 20.21], [5.82, 3.45, 19.83], [0.87, 4.49, 19.14], [0.86, 2.52, 31.42], [6.02, 1.07, 31.15], [6.02, 13.64, 30.51], [0.86, 0.02, 30.12], [6.02, 1.84, 28.99], [0.86, 3.39, 28.54], [0.86, 0.84, 27.86], [6.02, 14.4, 27.34], [0.86, 2.52, 26.36], [6.02, 0.94, 25.82], [6.02, 13.56, 25.15], [0.86, 15.13, 24.62], [6.03, 1.8, 23.62], [0.86, 3.39, 23.06], [0.86, 0.86, 22.42], [6.04, 14.4, 21.94], [0.86, 2.52, 20.79], [6.12, 0.88, 20.35], [5.99, 13.51, 19.83], [0.86, 14.86, 19.19], [4.3, 12.61, 31.42], [2.58, 11.16, 31.15], [2.58, 8.6, 30.51], [4.3, 10.11, 30.12], [2.58, 11.93, 28.99], [4.3, 13.48, 28.54], [4.3, 10.93, 27.86], [2.58, 9.36, 27.34], [4.3, 12.61, 26.36], [2.58, 11.03, 25.82], [2.58, 8.51, 25.15], [4.3, 10.09, 24.62], [2.58, 11.87, 23.63], [4.3, 13.45, 23.15], [4.3, 10.92, 22.46], [2.6, 9.34, 21.84], [4.3, 12.62, 20.97], [2.58, 11.1, 20.48], [2.67, 8.74, 19.62], [4.31, 10.52, 19.13], [4.3, 7.56, 31.42], [2.58, 6.12, 31.15], [2.58, 3.55, 30.51], [4.3, 5.06, 30.12], [2.58, 6.88, 28.99], [4.3, 8.43, 28.54], [4.3, 5.88, 27.86], [2.58, 4.31, 27.34], [4.3, 7.56, 26.36], [2.58, 5.99, 25.82], [2.58, 3.46, 25.15], [4.3, 5.04, 24.62], [2.58, 6.86, 23.6], [4.3, 8.41, 23.08], [4.3, 5.93, 22.36], [2.58, 4.37, 21.87], [4.3, 7.49, 20.67], [2.42, 5.99, 20.24], [2.78, 3.45, 19.84], [4.29, 5.16, 19.03], [4.3, 2.52, 31.42], [2.58, 1.07, 31.15], [2.58, 13.64, 30.51], [4.3, 0.02, 30.12], [2.58, 1.84, 28.99], [4.3, 3.39, 28.54], [4.3, 0.84, 27.86], [2.58, 14.4, 27.34], [4.3, 2.52, 26.36], [2.58, 0.94, 25.82], [2.58, 13.56, 25.15], [4.3, 15.13, 24.62], [2.57, 1.8, 23.62], [4.3, 3.38, 23.11], [4.3, 0.79, 22.46], [2.56, 14.4, 21.93], [4.3, 2.32, 20.91], [2.48, 0.88, 20.35], [2.61, 13.51, 19.82], [4.3, 15.04, 19.36]], "largest_force_eV_per_A": 0.023}, "run_times": ["structure search with the learned potential PET-MAD and D3 (200 atoms): 398 s on 16 vCPUs (AMD EPYC).", "r²SCAN+rVV10 relaxation of a slab in our DFT code, 5 runs (80 to 200 atoms): 91 to 723 s each on 16 vCPUs (AMD EPYC, Intel Xeon).", "r²SCAN+rVV10 single point of a slab in our DFT code, 5 runs (80 to 200 atoms): 96 to 684 s each on 16 vCPUs (AMD EPYC)."]}